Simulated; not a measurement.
{"formula": "Fe5Pt3", "space_group": "C2/m", "property": "relaxed structure and formation energy", "method": {"name": "r²SCAN", "program": "dft", "known_error": "On magnetic metals in our tests, it missed measured formation enthalpies by 0.08 eV per atom and volumes by 2% on average. Its competing phases and elements may have used any of our builds. Put on one zero, their energies agreed within 0.13 meV per atom in nine of ten, but about one magnetic run in fifty ended in another state."}, "notes": ["A learned potential took the relaxation's first steps, and DFT finished it. No distortion of lower symmetry was looked for, except any that an order of spins or orbitals brings, so the crystal may be unstable against one.", "The values with spin–orbit coupling rest on a further run, with no atom moved and the spins started along c. All the others leave it out.", "The hull is built from a list of measured and predicted phases of these elements, in the same method. Most of those were relaxed by a learned potential and then loosely by DFT, which in a few left the potential's cell as it was.", "In our tests the cohesive energies of 22 transition metals missed by 0.4 eV per atom on average, and a compound carries its elements' errors in proportion.", "The states at the Fermi level are averaged over about 0.1 eV.", "A label such as Fe1 counts that element's sites, in the structure's order.", "The formation energy is relative to ferromagnetic bcc Fe and fcc Pt.", "r²SCAN puts the magnetic metals Cr, Fe and Co too low in energy beside many of their compounds, so one that has been made can seem unstable, most of all where that element is among its competing phases. In our tests, the formation energies of CoSb, Co₂P, Zr₂Co, HfCo₂, FeGe, FeSi and Cr₃Si lay about 0.1 to 0.2 eV per atom above measured ones, but those of Pt's alloys with Cr or Fe (CrPt₃, FePt, FePt₃ and Fe₃Pt) lay about as far below.", "r²SCAN can give a metal moments that are too large, or that the real one lacks, and can choose the wrong order."], "values": {"formation_energy_eV_per_atom": -0.234, "energy_above_hull_meV_per_atom": 41, "cohesive_energy_eV_per_atom": 5.28, "band_gap_eV": 0.0, "states_at_fermi_level_per_eV_per_atom": 0.73, "unenhanced_sommerfeld_coefficient_mJ_per_K2_per_mol_of_atoms": 1.72, "density_g_per_cm3": 13.24, "volume_Å3_per_atom": 13.55, "magnetic_order": "ferromagnetic", "kind_of_order_is_decided_in_this_method": true, "net_moment_μB_per_formula_unit": 16.47, "formation_energy_with_spin_orbit_eV_per_atom": -0.226, "band_gap_with_spin_orbit_eV": 0.0, "states_at_fermi_level_with_spin_orbit_per_eV_per_atom": 0.74, "dimensions_of_bonding": 3, "is_polar": false, "nearest_neighbours_Å": {"Fe–Pt": 2.63}, "neighbours": {"Fe1": "4 Pt (2 at 2.64 and 2 at 2.72 Å) and 8 Fe (4 at 2.66 and 4 at 2.67 Å) [cuboctahedron]", "Fe2": "6 Pt (2 at 2.65, 2 at 2.66 and 2 at 2.68 Å) and 6 Fe (2 at 2.66, 2 at 2.68 and 2 at 2.72 Å) [cuboctahedron]", "Fe3": "6 Pt (2 at 2.63, 2 at 2.66 and 2 at 2.69 Å) and 6 Fe at 2.67 to 2.73 Å [cuboctahedron]", "Pt1": "10 Fe (8 at 2.66 and 2 at 2.72 Å) and 2 Pt at 2.72 Å [cuboctahedron]", "Pt2": "9 Fe at 2.63 to 2.69 Å and 3 Pt at 2.72 Å [cuboctahedron]"}, "lowest_mixture_of_other_formulas": [{"formula": "Fe3Pt", "space_group": "Pm-3n", "share_of_atoms": 0.5, "formation_energy_eV_per_atom": -0.207, "structure_is_from": "Alexandria"}, {"formula": "FePt", "space_group": "P4/mmm", "share_of_atoms": 0.5, "formation_energy_eV_per_atom": -0.341, "structure_is_from": "the Materials Project"}], "energy_above_that_mixture_meV_per_atom": 41}, "structure": {"cell": {"a": 9.146, "b": 5.444, "c": 4.584, "beta": 108.21}, "sites": [["Fe", "2a", 0, 0, 0], ["Fe", "4e", 0.25, 0.25, 0], ["Fe", "4h", 0, 0.2505, 0.5], ["Pt", "2b", 0, 0.5, 0], ["Pt", "4i", 0.2455, 0, 0.4942]], "relaxed_in": "r²SCAN", "before_relaxation": {"source": "a calculated one from the Alexandria database", "space_group": "C2/m", "cell": {"a": 9.236, "b": 5.403, "c": 4.606, "beta": 108.47}, "sites": [["Fe", "2a", 0, 0, 0], ["Fe", "4e", 0.25, 0.25, 0], ["Fe", "4h", 0, 0.2489, 0.5], ["Pt", "2b", 0, 0.5, 0], ["Pt", "4i", 0.2462, 0, 0.4935]]}}, "notes_on_the_results": {"notes": ["Another structure of this formula, one from Alexandria in space group Cmmm, lies 9 meV per atom below the crystal. That structure has a formation energy of −0.242 eV per atom and 13.6 Å³ per atom, and is listed with 8 atoms in its primitive cell. On its own mesh of k-points, that structure's gap is zero in r²SCAN.", "The Fe₃Pt in the mixture lies 52 meV per atom below a measured form, which is in space group Pm-3m (COD 1523353)."]}, "run_times": {"relaxation_and_ground_state": ["The learned potential PET-OMat, first guess at the structure, which DFT may not use (8 atoms): 12 s on 4 vCPUs (AMD EPYC).", "r²SCAN single point, 8 runs: from 11 s (8 atoms, 288 k-points, light settings) to 36 s (8 atoms, 288 k-points, spin-polarised, light settings) on 4 vCPUs (AMD EPYC), summing to 2.8 min.", "r²SCAN single point, 14 runs (spin-polarised): from 11 s (8 atoms, 384 k-points, light settings) to 47 s (16 atoms, 450 k-points) on 16 vCPUs (AMD EPYC), summing to 5.9 min.", "r²SCAN relaxation, 5 runs (spin-polarised): from 32 s (8 atoms, 384 k-points, 10 steps) to 1.9 min (16 atoms, 196 k-points, 10 steps) on 16 vCPUs (AMD EPYC), summing to 5.4 min.", "r²SCAN single point (8 atoms, 288 k-points, spin-polarised, light settings): 54 s on 4 vCPUs (AMD EPYC).", "r²SCAN single point with band energies, 2 runs (8 atoms, 900 k-points, spin-polarised): 26 s (bands at 272 k-points) and 28 s (bands at 271 k-points) on 16 vCPUs (AMD EPYC).", "r²SCAN single point with density of states (8 atoms, 189 k-points, 1,512-point k-mesh for the density of states, spin-polarised): 13 s on 16 vCPUs (AMD EPYC).", "r²SCAN+SOC single point with density of states (8 atoms, 189 k-points, 1,512-point k-mesh for the density of states): 57 s on 16 vCPUs (AMD EPYC).", "Together these used 3.8 vCPU-hours."]}}